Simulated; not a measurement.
{"formula": "Rb2KMnF6", "space_group": "I4/m", "property": "relaxed structure and formation energy", "method": {"name": "r²SCAN+U (U = 1.7 eV on Mn)", "program": "dft", "known_error": "On oxides and halides with a U in our tests, it missed measured formation enthalpies by 0.03 eV per atom and volumes by 1% on average. Its competing phases and elements may have used any of our builds. Put on one zero, their energies agreed within 0.13 meV per atom in nine of ten, but about one magnetic run in fifty ended in another state."}, "notes": ["A learned potential took the relaxation's first steps, and DFT finished it. No distortion of lower symmetry was looked for, except any that an order of spins or orbitals brings, so the crystal may be unstable against one.", "The hull is built from a list of measured and predicted phases of these elements, in the same method. Most of those were relaxed by a learned potential and then loosely by DFT, which in a few left the potential's cell as it was.", "The energies of the metals with a U, and of O₂, F₂ and Cl₂, each have a shift that is fitted to measured formation enthalpies.", "In our tests on fluorides of Cr and Co, the method favoured the metal's higher valence by about 0.2 eV per metal atom, which bears on the energy above the hull.", "A label such as F1 counts that element's sites, in the structure's order.", "The formation energy is relative to bcc Rb, bcc K, Mn's fitted energy and F₂'s fitted energy.", "In our tests on five chlorides and bromides, the gap in r²SCAN with a U was up to 1.5 eV too narrow. We have tested no fluoride, whose gap may be several eV too narrow.", "r²SCAN+U can choose the wrong magnetic order, or give one to a crystal that really has none."], "caution": "Some of these results are doubtful; see the notes after them.", "structure": {"cell": {"a": 6.094, "c": 9.303}, "sites": [["Rb", "4d", 0, 0.5, 0.25], ["K", "2a", 0, 0, 0], ["Mn", "2b", 0, 0, 0.5], ["F", "4e", 0, 0, 0.2734], ["F", "8h", 0.2371, 0.3421, 0]], "relaxed_in": "r²SCAN+U (U = 1.7 eV on Mn)", "before_relaxation": {"source": "a calculated one from the Open Quantum Materials Database", "space_group": "I4/m", "cell": {"a": 5.961, "c": 9.134}, "sites": [["Rb", "4d", 0, 0.5, 0.25], ["K", "2a", 0, 0, 0], ["Mn", "2b", 0, 0, 0.5], ["F", "4e", 0, 0, 0.2704], ["F", "8h", 0.2297, 0.3424, 0]]}}, "values": {"formation_energy_eV_per_atom": -3.001, "energy_above_hull_meV_per_atom": 0, "band_gap_eV": 1.85, "gap_is_direct": false, "least_direct_gap_eV": 1.87, "density_g_per_cm3": 3.64, "volume_Å3_per_atom": 17.27, "magnetic_order": "ferromagnetic", "kind_of_order_is_decided_in_this_method": false, "net_moment_μB_per_formula_unit": 4.0, "dimensions_of_bonding": 3, "is_polar": false, "nearest_neighbours_Å": {"Mn–F": 1.87, "K–F": 2.54, "Rb–F": 2.9}, "neighbours": {"Rb": "12 F (4 at 2.90, 4 at 3.05 and 4 at 3.51 Å) [distorted RbF₁₂ cuboctahedron]", "K": "6 F at 2.54 Å [KF₆ octahedron]", "Mn": "6 F (4 at 1.87 and 2 at 2.11 Å) [MnF₆ octahedron, uneven bonds]", "F1": "1 Mn at 2.11 Å, 1 K at 2.54 Å and 4 Rb at 3.05 Å", "F2": "1 Mn at 1.87 Å, 1 K at 2.54 Å and 4 Rb (2 at 2.90 and 2 at 3.51 Å)"}, "shortest_distances_of_other_pairs_Å": {"Rb–K": 3.83, "Rb–Mn": 3.83}, "lowest_mixture_of_other_formulas": [{"formula": "Rb3MnF6", "space_group": "I4_1/a", "share_of_atoms": 0.667, "formation_energy_eV_per_atom": -2.988, "structure_is_from": "our own calculations"}, {"formula": "K3MnF6", "space_group": "P2_1/c", "share_of_atoms": 0.333, "formation_energy_eV_per_atom": -2.991, "structure_is_by_analogy": true}], "energy_above_that_mixture_meV_per_atom": -11}, "notes_on_the_results": {"notes": ["The lowest orders that were compared lie within 1 meV per magnetic atom of each other, so in this method the crystal would order only below about 10 K, if at all, unless other pairs of spins couple more strongly.", "Another structure of this formula, one from the Materials Project in space group I4/mmm, lies 5 meV per atom above the crystal, which counts as a tie, and has nearly the same volume.", "The relaxed crystal is itself among the listed phases, one from Alexandria.", "The magnetic order is undecided, since the lowest states are too close to rank with confidence.", "The gap depends on the order: in r²SCAN+U and on the same k-points, another state, with opposed spins and no net moment, has a gap that is 0.11 eV wider.", "Occupations of the d shells' natural orbitals, out of 1 for each spin, with U = 1.7 eV on Mn: Mn, majority 1.00 × 2, 0.99 × 2, 0.34 and minority 0.21, 0.14, 0.08, 0.06 × 2.", "The electrons with a U may settle in several states, and this is the lowest that a search found in this cell.", "The band gap is indirect, from the zone-boundary point k = (0.5, 0, 0.5) to the zone-boundary point k = (0.5, 0.5, 0.5). Both edges of the gap belong to the majority spin. The least direct gap within one spin lies at the zone-boundary point k = (0.5, 0.5, 0.5). Here k is in the reciprocal axes of the conventional cell."]}, "run_times": {"relaxation_and_ground_state": ["The learned potential PET-OMat, first guess at the structure, which DFT may not use (10 atoms): 9 s on 4 vCPUs (AMD EPYC).", "r²SCAN+U single point, 8 runs (spin-polarised): from 9 s (10 atoms, 3×3×3 k-mesh, light settings) to 26 s (10 atoms, 6×6×6 k-mesh) on 4 vCPUs (Intel Xeon), summing to 1.9 min.", "r²SCAN+U single point, 2 runs (20 atoms, spin-polarised): 7 s (32 k-points, light settings) and 36 s (108 k-points) on 16 vCPUs (Intel Xeon).", "r²SCAN+U search for the lowest filling of the orbitals, 2 runs (10 atoms, 16 k-points, spin-polarised, light settings): 10 to 11 s each on 4 vCPUs (Intel Xeon).", "r²SCAN+U relaxation (10 atoms, 4×4×4 k-mesh, spin-polarised, 8 steps): 11 s on 16 vCPUs (Intel Xeon).", "r²SCAN+U single point with band energies, 2 runs (10 atoms, 6×6×6 k-mesh, spin-polarised): 6 s (bands at 41 k-points) and 16 s (bands at 63 k-points) on 16 vCPUs.", "Together these used 30 vCPU-minutes."]}}